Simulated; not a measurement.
{"formula": "KUSiO5(OH)", "space_group": "P2_1", "property": "spin–orbit splittings at the band edges", "method": {"name": "r²SCAN with spin–orbit coupling", "program": "dft", "known_error": "In our tests on 11 semiconductors with no atom heavier than tellurium, r²SCAN's split-off energies were typically 5% under the measured ones (in Carrier and Wei, arXiv:cond-mat/0403409), while its gaps are usually too narrow, and its spin splittings have had only one test against measurement (Sakano et al., arXiv:1205.3005)."}, "notes": ["The bands, and so the gap, were made self-consistent with spin–orbit coupling, with no atom moved.", "Coordinates of k are in the reciprocal axes of the conventional cell.", "The remaining notes are on the crystal's structure and ground state.", "Where empty 5f levels set the gap, that in r²SCAN can be far narrower than a hybrid functional's, and we haven't tested it against measurement.", "With spin–orbit coupling a gap in r²SCAN is usually too narrow, so it needn't be nearer the real one than the gap without."], "values": {"r²SCAN_gap_without_the_coupling_eV": 2.55, "r²SCAN_gap_with_the_coupling_eV": 2.15, "valence_top_at": "zone-boundary point k = (0.5, 0, 0)", "conduction_bottom_at": "zone-boundary point k = (0.5, 0, 0)", "valence_spin_splitting_meV": 0, "valence_spin_splitting_coefficient_α_eV_Å": "under 0.05", "conduction_spin_splitting_meV": 0, "conduction_spin_splitting_coefficient_α_eV_Å": "under 0.05"}, "structure": {"cell": {"a": 6.609, "b": 7.063, "c": 6.604, "beta": 104.58}, "sites": [["K", "2a", 0.2231, 0, 0.0626], ["U", "2a", 0.1409, 0.6579, 0.5285], ["H", "2a", 0.382, 0.6206, 0.1303], ["Si", "2a", 0.3557, 0.1608, 0.5769], ["O", "2a", 0.1076, 0.6588, 0.2457], ["O", "2a", 0.1578, 0.6611, 0.8074], ["O", "2a", 0.1918, 0.9833, 0.5296], ["O", "2a", 0.1892, 0.3345, 0.5325], ["O", "2a", 0.4767, 0.1687, 0.8278], ["O", "2a", 0.4868, 0.6564, 0.5726]], "relaxed_in": "r²SCAN", "starting_structure": "a calculated one from the Alexandria database"}, "ground_state": {"method": "r²SCAN", "program": "dft", "energy_above_hull_meV_per_atom": 0, "magnetic_order": "none"}, "notes_on_the_results": {"notes": ["Without the coupling, neither edge is a threefold level that lies clear of the other bands, so no split-off energy is given.", "Spins at the valence edge: the band's two branches lie within 1 meV of each other. Near the zone-boundary point k = (0.5, 0, 0) they have no splitting that is linear in k, or one with a coefficient under 0.05 eV Å. The fit gives about 0.049, which is too small to be resolved here.", "Spins at the conduction edge: the band's two branches lie within 1 meV of each other. Near the zone-boundary point k = (0.5, 0, 0) they have no splitting that is linear in k, or one with a coefficient under 0.05 eV Å. The fit gives about 0.008, which is too small to be resolved here."]}, "run_times": {"this_property": ["r²SCAN+SOC single point with band energies (20 atoms, 36 k-points, with a search for the band edges over many further k-points): 75 s on 16 vCPUs (Intel Xeon)."]}}